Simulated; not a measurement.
{"formula": "K2AgIn3Se6", "space_group": "C2/c", "property": "each d shell's own U and V, and the gap and moments with them", "method": {"name": "linear response for U and V in r²SCAN, starting from the crystal as relaxed in r²SCAN+rVV10", "program": "dft", "settings": {"element": "Ag"}, "run_in": "r²SCAN+U+V", "as_run": ["Linear response in the DFT code, in r²SCAN, gives this crystal no U. Ag has a full d shell, with every orbital at least 98% filled, and a full shell barely responds to a shift of its levels, so that a U from it would mean nothing."], "in_general": "U, the repulsion within a d shell, and V, that with the ligands' p shells, come from their occupations' response to shifted levels, self-consistently in r²SCAN, on the ground state's structure and magnetic order. A U belongs to its functional and orbitals, here the 2+ ions'. Gaps missed measured ones by 0.4 eV on average in chlorides, bromides and chalcogenides, and 1 in oxides. MnF₂'s is over 3 eV too narrow. The DFT code calculates the states, their responses and each U and V. Our own scripts take means, gaps and orbitals' shares from its outputs, and the middle of any V that it gives only as a range."}, "structure": {"cell": {"a": 11.674, "b": 11.668, "c": 21.268, "beta": 98.1}, "sites": [["K", "8f", 0.07, 0.1775, 0.0837], ["K", "8f", 0.1545, 0.4504, 0.4163], ["Ag", "4e", 0, 0.0628, 0.25], ["Ag", "4e", 0, 0.5667, 0.25], ["In", "8f", 0.0355, 0.1845, 0.8901], ["In", "8f", 0.2132, 0.4364, 0.6107], ["In", "8f", 0.247, 0.186, 0.75], ["Se", "8f", 0.046, 0.3345, 0.5375], ["Se", "8f", 0.0995, 0.4258, 0.1743], ["Se", "8f", 0.118, 0.0531, 0.6736], ["Se", "8f", 0.1396, 0.2018, 0.3262], ["Se", "8f", 0.1565, 0.0363, 0.9628], ["Se", "8f", 0.1563, 0.317, 0.8267]], "relaxed_in": "r²SCAN+rVV10", "starting_structure": "a calculated one from the Materials Project"}, "values": {"mean_U_by_linear_response_in_r²SCAN_in_eV": null, "mean_V_to_the_ligands_by_linear_response_in_r²SCAN_in_eV": null, "band_gap_by_r²SCAN+U+V_in_eV": null, "band_gap_by_r²SCAN+U_with_its_own_U_and_no_V_in_eV": null, "largest_moment_of_an_atom_by_r²SCAN+U+V_in_μB": null}, "notes_on_the_results": {"notes": ["Linear response in the DFT code, in r²SCAN, gives this crystal no U. Ag has a full d shell, with every orbital at least 98% filled, and a full shell barely responds to a shift of its levels, so that a U from it would mean nothing."]}, "run_times": {"this_calculation": ["r²SCAN+U+V ground state (48 atoms, 4 k-points): 22 s on 60 vCPUs (AMD EPYC)."]}}